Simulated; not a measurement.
{"formula": "Co(SO4)F", "space_group": "P-1", "property": "magnetic ground state among collinear orders", "method": {"name": "r²SCAN+U (U = 2.3 eV on Co)", "program": "dft", "known_error": "On oxides and halides with a U in our tests, it told rightly whether a magnet has a net moment or is an antiferromagnet in 158 of 184, missed measured ordered moments by 0.3 μB on average, and gave an order to 10 of 11 that really have none. Its competing phases and elements may have used one too. Put on one zero, their energies agreed within 0.13 meV per atom in nine of ten, but about one magnetic run in fifty ended in another state."}, "notes": ["The moments are spins alone, and a site's is that within a sphere whose radius is about 0.4 of its atom's shortest bond.", "A label such as Co2 counts that element's sites, in the structure's order.", "In our tests on oxides, the gap in r²SCAN with a U missed measured ones by 0.5 eV on average, and was about as often too wide as too narrow."], "caution": "Some of these results are doubtful; see the notes after them.", "structure": {"cell": {"a": 5.144, "b": 5.161, "c": 7.474, "alpha": 66.29, "beta": 67.67, "gamma": 81.61}, "sites": [["Co", "1a", 0, 0, 0], ["Co", "1g", 0, 0.5, 0.5], ["S", "2i", 0.3328, 0.0806, 0.2503], ["O", "2i", 0.2647, 0.2184, 0.4002], ["O", "2i", 0.1299, 0.1756, 0.1382], ["O", "2i", 0.3814, 0.8361, 0.9018], ["O", "2i", 0.3176, 0.7691, 0.3615], ["F", "2i", 0.0823, 0.3375, 0.749]], "relaxed_in": "r²SCAN+U (U = 2.3 eV on Co)", "starting_structure": "a calculated one from the Open Quantum Materials Database"}, "values": {"magnetic_order": "antiferromagnetic", "kind_of_order_is_decided_in_this_method": false, "net_moment_μB_per_formula_unit": 0.0, "site_moments_μB": {"Co2": [3.06, -3.06], "Co1": [3.07, -3.07], "O3": [0.06, -0.06], "O4": [0.07, -0.07], "O1": [0.06, -0.06], "O2": [0.09, -0.09]}, "list_of_orders": [{"order": "the ground state's order (spins opposed in all of the Co–Co pairs at 3.60 Å, all at 5.15 Å and none at 5.34 Å)", "energy_meV_per_magnetic_atom": -59}, {"order": "spins opposed in all of the Co–Co pairs at 3.60 Å, half at 5.15 Å and half at 5.34 Å", "energy_meV_per_magnetic_atom": -51}, {"order": "spins opposed in all of the Co–Co pairs at 3.60 Å, none at 5.15 Å and all at 5.34 Å", "energy_meV_per_magnetic_atom": -50}, {"order": "spins opposed in half of the Co–Co pairs at 3.60 Å, all at 5.15 Å and half at 5.34 Å", "energy_meV_per_magnetic_atom": -34}, {"order": "parallel spins", "energy_meV_per_magnetic_atom": 0}]}, "ground_state": {"method": "r²SCAN+U", "program": "dft", "energy_above_hull_meV_per_atom": 32}, "notes_on_the_results": {"notes": ["By their coarse meshes of k-points, the list's energies can be several meV off.", "The crystal's relaxation moved far from the starting structure.", "The crystal's structure is within 0.1 Å of space group C2/c.", "Spins are opposed in all of the Co1–Co2 pairs at 3.59 Å and in all of the Co1–Co1 pairs at 5.14 Å. The spins form alternating (1 −1 1) layers, 3.0 Å apart.", "This is the lowest state found from 11 collinear starts. The list's distances and energies, per Co, are from rougher runs with fewer k-points, on the structure relaxed from parallel spins. With the two compared states relaxed and with the full k-points, this state lies 60 meV per Co below parallel spins. The list leaves out further states, from −30 up.", "The electrons with a U may settle in several states, and this is the lowest that a search found in this cell."]}}